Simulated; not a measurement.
{"property": "hyperfine couplings of a paramagnetic defect, as ESR and ENDOR would see them", "host": "monoclinic HfO₂", "formula": "HfO2", "defect": "C on a site of O next to an interstitial H", "symbol": "C_O–H_i", "charge": 0, "spin_S": "1/2", "lies_on": "site 2 of O's 2 kinds (3 Hf at a mean 2.08 Å in the crystal)", "method": "Every coupling is calculated by DFT, and not measured, in the plane-wave PAW program VASP 6.6.1 (a patched build), with the tensors as in Szász, Hornos, Marsman and Gali (Phys. Rev. B 88, 075202). Each is under its method's name: the screened hybrid HSE06; DD-PBE0, an unscreened hybrid with a share of 1/ε∞ = 0.22 of exact exchange (with ε∞ from r²SCAN in our DFT code); the meta-GGA r²SCAN; or the GGA PBEsol. With less exact exchange a trapped carrier tends to spread further. The cell has 144 sites, on r²SCAN's lattice from our DFT code, with the Γ point alone, a cutoff of 400 eV and the PAW files C, H, Hf_sv and O. The starting structure and the spin came from an earlier search over sites, shapes and spins, in r²SCAN and HSE06 in our DFT code. HSE06 relaxed it at that spin, aiming at forces under 0.05 eV/Å. Each method was then made self-consistent at that one structure and spin, from HSE06's orbitals. The contact term includes VASP's perturbative term for the core's polarisation at C and O, which VASP finds with a GGA's potential in every method. It leaves out the frozen core's polarisation at Hf. No quadrupole coupling is given for Hf, as the field gradient there depends too much on the PAW file or on spin–orbit coupling. The calculation is scalar-relativistic, with no spin–orbit coupling, and so has no g shift and no orbital term. It has no vibrations either. Nuclear spins, moments and abundances are from EasySpin's table, after Stone (IAEA INDC(NDS)-0658 and 0650).", "lab_check": "For nuclei other than transition-metal guests' own, the method passed its check against 73 measured couplings of 45 centres: HSE06's median error in a coupling's size was 7%, with 65 within 30%. DD-PBE0's was 7%, r²SCAN's 10% and PBEsol's 19%. HSE06's median error in 16 measured quadrupole couplings' sizes was 8%, and 58 of 71 centres had the point group of their source's model. Signs weren't checked, and many of the measured values were read from abstracts or from others' tables. Another 8 measured centres have no finished calculation.", "known_error": "In tests in HSE06 on a few centres, the largest coupling of the atom with the most spin changed by up to 7% in a cell twice as large (5 centres, in SiC, AlN, Si₃N₄ and HfO₂), by up to 3% with a higher cutoff and finer grids (9 centres), and by under 1% when relaxed further (10). In the first two of those tests, weaker couplings changed by up to 11% and 6%. All of those were at the Γ point. For five more centres in smaller cells of InGaZnO₄, In₂O₃ and ZnO, three of them at a mean-value point, the higher cutoff and finer grids changed none by over 4%. In narrower gaps the spin reaches further, and the errors are larger: for Se⁺ in Si, in PBEsol, 512 sites on a mesh changed the nearest Si's coupling by about 20%, and a weaker one by over a factor of two. Each PAW file was tested on a few small radicals or free ions, against all-electron X2C in PySCF in the same functional, with the coupling's operator by our own code. Each isotope below has VASP's error in a for the worst test with s-like spin, and for the worst with pure p or d spin, whose a comes from polarisation alone, where there was such a test. Those errors are percentages of the all-electron HSE06 value, and a positive one lies on the side away from zero. With p or d spin, much of r²SCAN's and PBEsol's difference from HSE06 in a is this error in the core's treatment, so b and the atoms' spins compare the functionals more fairly. The field gradients weren't tested in that way. Quadrupole couplings of B, Zn, Ga, Ge and In may be somewhat off. Searching 61 defects again, with three times the random moves, found a lower state at 7 of their 183 stable charges (4%).", "definitions": "Couplings are for H = S·A·I, with the state's whole spin S, and include the sign of the isotope's magnetic moment. The isotropic part a is the contact term. The axial part b is half of the dipolar principal value of largest size, so an axial tensor has a + 2b along its axis and a − b across it. At g = 2, 28.0 MHz splits a line by 1 mT. Vzz is the electric field gradient's principal value of largest size, and η is |Vxx − Vyy|/|Vzz|. In the methods other than HSE06, b and Vzz are from the principal values whose axes lie nearest to HSE06's. An atom's spin is the net spin, in electrons, of all the space that is nearer to it than to any other atom, so a vacancy's is shared among its neighbours. The parts by angular momentum are those within its PAW sphere, which misses much of a diffuse orbital and can take in some of a neighbour's. Places are in Å from the defect's middle. They and the axes are in the Cartesian frame of the primitive cell below. A small v is a vacancy.", "notes": ["In the search this charge was never the lowest, at any Fermi level in the gap, so it would be seen only out of equilibrium, as after light or irradiation."], "structure_in_HSE06": {"in_words": "One H lies between the sites, with 1 C at 1.10 Å, 3 O at 2.24 to 2.55 Å and 3 Hf at 2.24 to 2.60 Å. One C lies on a 3-fold site of O, with 1 H at 1.10 Å, 3 Hf at 2.18 to 2.30 Å and 4 O at 2.62 to 2.77 Å. Those two atoms are 1.10 Å apart.", "atoms_as_element_x_y_z_spin": ["H -0.01 0.24 0.49 0.06", "C 0.01 -0.24 -0.49 0.69", "Hf -1.21 -1.98 0.00 0.01", "Hf 1.93 0.79 -0.50 0.01", "O 0.72 2.34 0.19 0.01", "O -0.46 -1.37 1.98 0.01", "Hf -0.63 0.29 -2.63 0.04", "O 0.21 1.31 2.80 0.00", "Hf -1.54 0.24 2.59 0.00", "O -2.25 -0.87 -1.67 0.02", "O 2.46 -0.74 0.94 0.02", "O -2.16 1.73 1.16 0.00", "O 1.11 1.36 -2.40 0.01", "O -1.73 1.82 -1.44 0.03", "O 0.60 -2.95 0.24 0.03", "O -2.71 -0.79 0.97 0.01"]}, "spin_on_all_atoms_by_element": {"HSE06": {"C": 0.69, "H": 0.06, "Hf": 0.08, "O": 0.17}, "DD-PBE0": {"C": 0.68, "H": 0.06, "Hf": 0.08, "O": 0.17}, "r²SCAN": {"C": 0.68, "H": 0.06, "Hf": 0.07, "O": 0.18}, "PBEsol": {"C": 0.63, "H": 0.06, "Hf": 0.09, "O": 0.22}}, "isotopes": {"¹³C": {"I": "1/2", "γ/2π_MHz/T": 10.708, "natural_abundance_percent": 1.07, "tests_on_radicals": {"with s-like spin": {"all_electron_a_in_HSE06_MHz": 288, "VASP's_error_percent": {"HSE06": 1, "r²SCAN": 9, "PBEsol": 5}}, "with pure p spin": {"all_electron_a_in_HSE06_MHz": 83.2, "VASP's_error_percent": {"HSE06": 5, "r²SCAN": 40, "PBEsol": 19}}, "VASP's_error_in_b_in_HSE06_percent": 3}}, "¹H": {"I": "1/2", "γ/2π_MHz/T": 42.577, "natural_abundance_percent": 99.9885, "tests_on_radicals": {"with s-like spin": {"all_electron_a_in_HSE06_MHz": 1440, "VASP's_error_percent": {"HSE06": 0, "r²SCAN": 1, "PBEsol": 0}}}}, "¹⁷⁷Hf": {"I": "7/2", "γ/2π_MHz/T": 1.728, "Q_barn": 3.37, "natural_abundance_percent": 18.6, "tests_on_radicals": {"with pure d spin": "none", "with s-like spin": {"all_electron_a_in_HSE06_MHz": 511, "VASP's_error_percent": {"HSE06": 10, "r²SCAN": 10, "PBEsol": 12}}, "VASP's_error_in_b_in_HSE06_percent": -7}}, "¹⁷O": {"I": "5/2", "γ/2π_MHz/T": -5.774, "Q_barn": -0.0256, "natural_abundance_percent": 0.038, "tests_on_radicals": {"with s-like spin": {"all_electron_a_in_HSE06_MHz": -275, "VASP's_error_percent": {"HSE06": 3, "r²SCAN": 15, "PBEsol": 6}}, "with pure p spin": {"all_electron_a_in_HSE06_MHz": -58.8, "VASP's_error_percent": {"HSE06": 5, "r²SCAN": 69, "PBEsol": 19}}, "VASP's_error_in_b_in_HSE06_percent": 2}}}, "about_the_shells": "No symmetry was imposed on the runs. The approximate point group has those of the crystal's operations that keep the nearby atoms within 0.07 Å (0.2 Å in a flexible network, if its bonds match), and the main spins and their couplings within 15%, in HSE06 or on a mesh if one was run. Spins and tensors are averaged over it, since the supercell and its k-point often have less symmetry than the defect. Where they split like nuclei by more than that, the group found is too low. A shell is the nuclei of one element that lie about as far from the defect's middle and whose principal values match within about 5% of the largest, by symmetry or by chance. Its values are their mean, and its place, neighbours and axis are those of one of them. Only the defect's own atoms, those with the most spin and the most strongly coupled are given, and none that lies nearly as close to the defect's image in the next cell. The values are for one frozen structure, whose spin can be gathered on fewer atoms than ESR finds. A real centre that hops or tunnels between like distortions shows their average, and one on another of the host's sites may differ.", "approximate_point_group": "C1", "shells": [{"nucleus": "¹³C", "count": 1, "role": "the defect's own and the one with the most spin in HSE06", "place_Å": "0.01 -0.24 -0.49", "neighbours": "1 H at 1.10 Å and 3 Hf at 2.18 to 2.30 Å", "spin_on_each_atom": {"HSE06": 0.687, "DD-PBE0": 0.684, "r²SCAN": 0.684, "PBEsol": 0.634}, "spin_in_its_sphere_in_HSE06": {"s": 0.019, "p": 0.358}, "isotropic_a_MHz": {"HSE06": 49.7, "DD-PBE0": 48.6, "r²SCAN": 106, "PBEsol": 43.9}, "core's_part_of_a_in_HSE06_MHz": -72.5, "axial_b_MHz": {"HSE06": 63.7, "DD-PBE0": 63.6, "r²SCAN": 65.0, "PBEsol": 58.5}, "principal_values_in_HSE06_MHz": [177, -15.1, -12.8], "axis_of_b_in_HSE06": "-0.66 0.68 -0.30"}, {"nucleus": "¹H", "count": 1, "role": "the defect's own", "place_Å": "-0.01 0.24 0.49", "from_the_nearest_atom_with_the_most_spin_Å": 1.1, "neighbours": "1 C at 1.10 Å and 1 Hf at 2.24 Å", "spin_on_each_atom": {"HSE06": 0.064, "DD-PBE0": 0.064, "r²SCAN": 0.06, "PBEsol": 0.06}, "spin_in_its_sphere_in_HSE06": {"s": -0.009, "p": 0.006}, "isotropic_a_MHz": {"HSE06": -35.6, "DD-PBE0": -34.9, "r²SCAN": -38.4, "PBEsol": -29.1}, "axial_b_MHz": {"HSE06": -16.1, "DD-PBE0": -16.0, "r²SCAN": -16.4, "PBEsol": -14.7}, "principal_values_in_HSE06_MHz": [-67.7, -33.6, -5.43]}, {"nucleus": "¹⁷⁷Hf", "count": 1, "place_Å": "-0.63 0.29 -2.63", "from_the_nearest_atom_with_the_most_spin_Å": 2.3, "neighbours": "6 O at 2.03 to 2.27 Å and 1 C at 2.30 Å", "spin_on_each_atom": {"HSE06": 0.042, "DD-PBE0": 0.042, "r²SCAN": 0.04, "PBEsol": 0.042}, "spin_in_its_sphere_in_HSE06": {"s": 0.002, "p": 0.003, "d": 0.033}, "isotropic_a_MHz": {"HSE06": 58.4, "DD-PBE0": 58.0, "r²SCAN": 52.6, "PBEsol": 50.6}, "axial_b_MHz": {"HSE06": 5.83, "DD-PBE0": 5.86, "r²SCAN": 5.57, "PBEsol": 5.73}, "principal_values_in_HSE06_MHz": [70.0, 52.6, 52.4], "axis_of_b_in_HSE06": "0.32 -0.07 0.94"}, {"nucleus": "¹⁷⁷Hf", "count": 1, "place_Å": "1.93 0.79 -0.50", "from_the_nearest_atom_with_the_most_spin_Å": 2.18, "neighbours": "6 O at 2.08 to 2.21 Å, 1 C at 2.18 Å and 1 H at 2.24 Å", "spin_on_each_atom": {"HSE06": 0.015, "DD-PBE0": 0.015, "r²SCAN": 0.013, "PBEsol": 0.016}, "spin_in_its_sphere_in_HSE06": {"s": 0.001, "p": 0.002, "d": 0.007}, "isotropic_a_MHz": {"HSE06": 24.6, "DD-PBE0": 24.3, "r²SCAN": 19.1, "PBEsol": 22.1}, "axial_b_MHz": {"HSE06": 3.55, "DD-PBE0": 3.56, "r²SCAN": 3.43, "PBEsol": 3.51}, "principal_values_in_HSE06_MHz": [31.7, 21.6, 20.5], "axis_of_b_in_HSE06": "0.72 0.69 -0.05"}, {"nucleus": "¹⁷O", "count": 1, "place_Å": "-1.73 1.82 -1.44", "from_the_nearest_atom_with_the_most_spin_Å": 2.86, "neighbours": "4 Hf at 2.15 to 2.26 Å", "spin_on_each_atom": {"HSE06": 0.032, "DD-PBE0": 0.033, "r²SCAN": 0.034, "PBEsol": 0.037}, "spin_in_its_sphere_in_HSE06": {"s": 0.002, "p": 0.021}, "isotropic_a_MHz": {"HSE06": -13.7, "DD-PBE0": -13.5, "r²SCAN": -15.8, "PBEsol": -11.6}, "core's_part_of_a_in_HSE06_MHz": 3.44, "axial_b_MHz": {"HSE06": -4.54, "DD-PBE0": -4.6, "r²SCAN": -4.98, "PBEsol": -5.01}, "principal_values_in_HSE06_MHz": [-22.8, -9.13, -9.11], "axis_of_b_in_HSE06": "-0.56 0.66 -0.50", "quadrupole_coupling_eQVzz/h_MHz": {"HSE06": -0.66, "DD-PBE0": -0.66, "r²SCAN": -0.66, "PBEsol": -0.67}, "η_in_HSE06": 0.72}, {"nucleus": "¹⁷O", "count": 1, "place_Å": "0.60 -2.95 0.24", "from_the_nearest_atom_with_the_most_spin_Å": 2.86, "neighbours": "3 Hf at 2.05 to 2.13 Å", "spin_on_each_atom": {"HSE06": 0.034, "DD-PBE0": 0.035, "r²SCAN": 0.036, "PBEsol": 0.041}, "spin_in_its_sphere_in_HSE06": {"s": 0.002, "p": 0.024}, "isotropic_a_MHz": {"HSE06": -12.0, "DD-PBE0": -11.8, "r²SCAN": -14.1, "PBEsol": -10.1}, "core's_part_of_a_in_HSE06_MHz": 3.92, "axial_b_MHz": {"HSE06": -5.0, "DD-PBE0": -5.07, "r²SCAN": -5.43, "PBEsol": -5.66}, "principal_values_in_HSE06_MHz": [-22.0, -7.09, -6.93], "axis_of_b_in_HSE06": "0.17 0.92 -0.34", "quadrupole_coupling_eQVzz/h_MHz": {"HSE06": -0.77, "DD-PBE0": -0.75, "r²SCAN": -0.64, "PBEsol": -0.64}, "η_in_HSE06": 0.59}, {"nucleus": "¹⁷O", "count": 1, "place_Å": "2.46 -0.74 0.94", "from_the_nearest_atom_with_the_most_spin_Å": 2.88, "neighbours": "4 Hf at 2.16 to 2.28 Å", "spin_on_each_atom": {"HSE06": 0.022, "DD-PBE0": 0.023, "r²SCAN": 0.024, "PBEsol": 0.026}, "spin_in_its_sphere_in_HSE06": {"s": 0.001, "p": 0.015}, "isotropic_a_MHz": {"HSE06": -10.3, "DD-PBE0": -10.2, "r²SCAN": -12.0, "PBEsol": -9.03}, "core's_part_of_a_in_HSE06_MHz": 2.44, "axial_b_MHz": {"HSE06": -3.35, "DD-PBE0": -3.4, "r²SCAN": -3.71, "PBEsol": -3.78}, "principal_values_in_HSE06_MHz": [-17.1, -7.04, -6.95], "axis_of_b_in_HSE06": "0.92 0.00 0.40", "quadrupole_coupling_eQVzz/h_MHz": {"HSE06": -0.78, "DD-PBE0": -0.78, "r²SCAN": -0.78, "PBEsol": -0.74}, "η_in_HSE06": 0.92}, {"nucleus": "¹⁷O", "count": 1, "place_Å": "-2.25 -0.87 -1.67", "from_the_nearest_atom_with_the_most_spin_Å": 2.62, "neighbours": "4 Hf at 2.12 to 2.25 Å", "spin_on_each_atom": {"HSE06": 0.022, "DD-PBE0": 0.022, "r²SCAN": 0.023, "PBEsol": 0.026}, "spin_in_its_sphere_in_HSE06": {"s": 0.001, "p": 0.017}, "isotropic_a_MHz": {"HSE06": -7.48, "DD-PBE0": -7.31, "r²SCAN": -8.43, "PBEsol": -6.02}, "core's_part_of_a_in_HSE06_MHz": 2.76, "axial_b_MHz": {"HSE06": -3.74, "DD-PBE0": -3.78, "r²SCAN": -4.02, "PBEsol": -4.23}, "principal_values_in_HSE06_MHz": [-15.0, -3.8, -3.68], "axis_of_b_in_HSE06": "0.65 0.29 0.70", "quadrupole_coupling_eQVzz/h_MHz": {"HSE06": -0.68, "DD-PBE0": -0.68, "r²SCAN": -0.7, "PBEsol": -0.67}, "η_in_HSE06": 0.53}], "agreement_between_methods": {"about": "Each is against HSE06. The overlap is 1 − Σ|s − s′|/Σ(|s| + |s′|) over all atoms, and is 1 where their spins are the same. The counts and the mean are over the shells above that have a principal value of 5 MHz or more in HSE06, and the mean is of the changes' sizes, in the principal value whose axis lies nearest to that of HSE06's largest. DD-PBE0 has nearly HSE06's share of exact exchange in this host, so their agreement is little test.", "DD-PBE0": {"overlap_of_the_atoms'_spins": 1.0, "shells_with_the_same_sign_of_a": "8 of 8", "same_strongest_shell": true, "mean_change_in_the_largest_principal_value_percent": 1}, "r²SCAN": {"overlap_of_the_atoms'_spins": 0.99, "shells_with_the_same_sign_of_a": "8 of 8", "same_strongest_shell": true, "mean_change_in_the_largest_principal_value_percent": 14}, "PBEsol": {"overlap_of_the_atoms'_spins": 0.94, "shells_with_the_same_sign_of_a": "8 of 8", "same_strongest_shell": true, "mean_change_in_the_largest_principal_value_percent": 7}}, "host_crystal": {"space_group": "P2_1/c", "primitive_cell_Å": ["5.1136 0.0000 -0.0068", "0.0000 5.1816 0.0000", "-0.8647 0.0000 5.2237"], "supercell_matrix": [[-1, 2, -1], [1, 2, 1], [2, -1, -1]], "nearest_image_Å": 12.4}, "run_times": ["a rough start in PBEsol or PBEsol+U, an HSE06 relaxation, and the couplings in HSE06 and then in the three other methods, in VASP (145 atoms): 5,947 s on 16 vCPUs (AMD EPYC)."]}